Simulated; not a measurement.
{"formula": "SrMg11Ag", "space_group": "C2/m", "property": "optical response and colour of a metal", "method": {"name": "r²SCAN", "program": "dft", "known_error": "In our tests on 21 metals, its reflectance near 633 nm missed the measured one by 4 percentage points in the median, but by 19 to 28 in copper, TiN and AuAl₂, and in an earlier test by 38 in VN."}, "notes": ["The spectrum is that of independent particles, without local fields or spin–orbit coupling. The free electrons' damping isn't calculated, but taken as 0.1 eV. The transitions between bands are smeared by 0.1 eV, and their lifetimes, which would smooth peaks and dips, are left out.", "A reflectance is a flat surface's at normal incidence, and the colour is that of its mirror reflection in daylight. They and ε are means over polarisations. The film is free-standing and has that mean ε, and the sunlight is AM1.5G. The sphere is far smaller than the wavelength, and a value for a range is a mean over photon energy.", "The lowest plasmon is taken as the first energy at which ε₁ rises through zero with an ε₂ under 2, or under 5 if that zero is sharp. The strongest peak of energy loss can lie far higher. Over 8 eV ε₁ often grazes zero, so the plasmon can be many eV wide, and another zero could have counted. Its energy hasn't been tested against measurement."], "structure": {"cell": {"a": 5.783, "b": 14.665, "c": 7.82, "beta": 110.49}, "sites": [["Sr", "2a", 0, 0, 0], ["Mg", "2c", 0, 0, 0.5], ["Mg", "4e", 0.25, 0.25, 0], ["Mg", "8j", 0.1015, 0.3932, 0.2237], ["Mg", "8j", 0.1795, 0.1745, 0.3587], ["Ag", "2d", 0, 0.5, 0.5]], "relaxed_in": "r²SCAN", "starting_structure": "a calculated one from the Alexandria database"}, "values": {"unscreened_plasma_energy_of_free_electrons_eV": 4.87, "least_unscreened_plasma_energy_over_polarisations_eV": 4.6, "polarisation_of_plasmon_and_onset": "in the direction in which the crystal conducts best", "lowest_plasmon_eV": 10.33, "interband_onset_eV": null, "reflectance_percent": {"450 nm": 82, "550 nm": 82, "633 nm": 81, "650 nm": 81}, "permittivity_at_633_nm": {"ε1": -23, "ε2": 15}, "interband_ε2": {"0.5 eV": 143, "0.75 eV": 67, "1 eV": 42, "1.25 eV": 36, "1.5 eV": 28, "2 eV": 14, "3 eV": 4.3, "5 eV": 1.0}, "plasmonic_quality_−ε1/ε2_at_633_nm": 1.5, "colour_CIELAB": {"L*": 92, "a*": 0, "b*": 0, "C*": 0}, "sunlight_absorbed_by_an_opaque_piece_percent": 18, "daylight_through_a_10_nm_film_percent": 25, "width_of_hyperbolic_range_eV": 0.0, "absorption_of_a_small_sphere_in_water_um2_per_um3": {"400 to 700 nm": 10, "700 to 1350 nm": 2.5}, "mean_interband_ε2_from_800_to_2500_nm": 55}, "ground_state": {"method": "r²SCAN", "program": "dft", "energy_above_hull_meV_per_atom": 9, "magnetic_order": "none"}, "notes_on_the_results": {"notes": ["The free electrons' plasma energy is 4.87 eV (5.4 at 13° from a, 4.6 at 34° from c and 4.6 along b). The plasmon is given for light polarised in the direction in which the crystal conducts best. With the transitions between bands, the lowest plasmon lies at 10.33 eV, where that polarisation's ε₁ rises through zero and ε₂, with the free electrons' part, is 0.21.", "For light polarised in the direction in which the crystal conducts best, the ε₂ of the transitions between bands is already over 1 at 0.3 eV, the lowest energy that is looked at, so no onset is given. A clear window, in which it stays under 1 just above the plasmon, is looked for only where the plasmon lies under 5 eV.", "At 633 nm, depending on the polarisation, the reflectance runs from 80 to 82%, a contrast of 2 points.", "Between 0.5 and 5 eV, a small sphere of it in water absorbs with its most prominent peak at 4.97 eV, where its cross-section for each volume is 483 μm² per μm³ and ε is −3.4 + 1.0i. The sphere's plasmon needs ε₁ near −3.5 and a small ε₂."]}, "run_times": {"this_property": ["r²SCAN single point with independent-particle optics (13 atoms, 240 k-points, 92 empty bands, k·p interpolation between the k-points): 18 min on 16 vCPUs (AMD EPYC)."]}}